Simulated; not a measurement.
{"formula": "YScO3", "space_group": "Pnma", "property": "phonon spectrum", "method": {"name": "harmonic phonons by finite displacements in r²SCAN", "program": "The DFT code for the forces and phonopy 4.13 for the interpolation, with our own scripts for the force constants and sums", "known_error": "In our tests of r²SCAN on insulators without moments, the highest optical frequency at Γ, without any longitudinal shift, was typically 1.3% from the measured one (91 crystals) and the entropy at 298 K 1.2% (62), with nine in ten within about 6 and 4%, but one soft polar mode was 30% too low."}, "notes": ["The force constants are from frozen waves at 8 distinct wavevectors, on a superlattice that is at least 10 Å across.", "The LO–TO splitting is from Born charges and ε∞ found by perturbation theory with r²SCAN.", "The optical frequencies at Γ are without the shift of the longitudinal modes.", "The sums over the modes are given whether or not the crystal survives to each temperature, and leave out anharmonicity and thermal expansion.", "An instability between the calculated wavevectors could be missed, as could a weak one to a uniform strain.", "The Debye temperature is that of a Debye spectrum with the same mean frequency, and can lie far from the usual one, which rests on the sound waves.", "The dispersion's lines are in the reciprocal axes of the conventional cell, and run from Γ up to the wave that doubles the primitive cell. A point with * is interpolated, which is least sure for the lowest branches, and can make a real mode imaginary. At ζ = 0 the longitudinal modes have their shift for that direction.", "Wavevectors q are in the reciprocal axes of the conventional cell.", "The remaining notes are on the crystal's structure and ground state.", "The gap in r²SCAN is typically 20 to 30% too narrow, by our tests."], "structure": {"cell": {"a": 5.712, "b": 7.911, "c": 5.421}, "sites": [["Y", "4c", 0.0631, 0.25, 0.4803], ["Sc", "4a", 0, 0, 0], ["O", "4c", 0.4433, 0.25, 0.6292], ["O", "8d", 0.1939, 0.5677, 0.691]], "relaxed_in": "r²SCAN", "starting_structure": "a calculated one from the Materials Project"}, "values": {"has_imaginary_modes": false, "highest_frequency_cm-1": 705, "optical_frequencies_at_gamma_cm-1": [96, 115, 121, 127, 140, 140, 146, 151, 158, 170, 188, 197, 210, 218, 223, 235, 248, 249, 270, 285, 292, 294, 307, 308, 314, 325, 335, 344, 344, 352, 353, 380, 381, 384, 387, 388, 432, 437, 441, 443, 449, 459, 467, 468, 473, 474, 491, 500, 502, 506, 508, 541, 544, 562, 612, 664, 667], "highest_longitudinal_frequency_at_gamma_cm-1": 705, "frequencies_at_zone_boundary_cm-1": {"q = (1/2, 0, 1/2)": [43, 43, 103, 103, 131, 131, 133, 133, 140, 140, 177, 177, 210, 210, 219, 219, 223, 223, 225, 225, 249, 249, 259, 259, 260, 260, 314, 314, 341, 341, 347, 347, 360, 360, 398, 398, 402, 402, 418, 418, 424, 424, 436, 436, 454, 454, 469, 469, 499, 499, 500, 500, 530, 530, 584, 584, 644, 644, 651, 651], "q = (0, 0, 1/2)": [77, 77, 102, 102, 114, 114, 115, 115, 146, 146, 161, 161, 187, 187, 207, 207, 220, 220, 236, 236, 263, 263, 291, 291, 298, 298, 313, 313, 340, 340, 347, 347, 368, 368, 374, 374, 384, 384, 414, 414, 426, 426, 440, 440, 451, 451, 473, 473, 487, 487, 492, 492, 546, 546, 570, 570, 654, 654, 674, 674], "q = (1/2, 1/2, 0)": [80, 80, 80, 80, 125, 125, 125, 125, 155, 155, 155, 155, 203, 203, 203, 203, 249, 249, 249, 249, 274, 274, 274, 274, 308, 308, 308, 308, 344, 344, 344, 344, 360, 360, 360, 360, 409, 409, 409, 409, 431, 431, 431, 431, 472, 472, 472, 472, 503, 503, 503, 503, 536, 536, 536, 536, 669, 669, 669, 669], "q = (0, 1/2, 0)": [82, 82, 89, 89, 97, 97, 137, 137, 150, 150, 159, 159, 175, 175, 203, 203, 230, 230, 246, 246, 270, 270, 271, 271, 302, 302, 316, 316, 332, 332, 342, 342, 373, 373, 375, 375, 398, 398, 410, 410, 443, 443, 447, 447, 470, 470, 481, 481, 501, 501, 510, 510, 523, 523, 537, 537, 637, 637, 667, 667], "q = (1/2, 0, 0)": [86, 86, 98, 98, 118, 118, 134, 134, 150, 150, 151, 151, 175, 175, 222, 222, 234, 234, 245, 245, 257, 257, 284, 284, 302, 302, 316, 316, 327, 327, 351, 351, 373, 373, 376, 376, 384, 384, 411, 411, 434, 434, 441, 441, 467, 467, 470, 470, 495, 495, 511, 511, 540, 540, 541, 541, 649, 649, 684, 684], "q = (0, 1/2, 1/2)": [94, 94, 105, 105, 114, 114, 125, 125, 135, 135, 151, 151, 177, 177, 200, 200, 232, 232, 260, 260, 268, 268, 282, 282, 297, 297, 306, 306, 339, 339, 360, 360, 363, 363, 364, 364, 402, 402, 403, 403, 431, 431, 438, 438, 452, 452, 477, 477, 483, 483, 494, 494, 543, 543, 568, 568, 661, 661, 670, 670], "q = (1/2, 1/2, 1/2)": [108, 108, 108, 108, 116, 116, 116, 116, 158, 158, 158, 158, 205, 205, 205, 205, 226, 226, 226, 226, 248, 248, 248, 248, 309, 309, 309, 309, 338, 338, 338, 338, 390, 390, 390, 390, 412, 412, 412, 412, 416, 416, 416, 416, 466, 466, 466, 466, 495, 495, 495, 495, 556, 556, 556, 556, 652, 652, 652, 652]}, "dispersion_cm-1": {"(ζ, 0, 0)": {"ζ = 0": [0, 0, 0, 96, 115, 125, 127, 140, 140, 146, 151, 158, 170, 188, 197, 210, 223, 235, 238, 249, 253, 270, 285, 294, 303, 307, 308, 314, 325, 335, 344, 352, 353, 370, 380, 384, 387, 388, 419, 432, 437, 441, 449, 459, 467, 468, 473, 474, 488, 491, 502, 506, 508, 541, 544, 558, 612, 664, 667, 705], "ζ = 1/4*": [58, 66, 97, 112, 117, 118, 120, 136, 137, 138, 158, 159, 167, 186, 197, 208, 227, 228, 247, 253, 259, 272, 282, 288, 298, 303, 309, 314, 324, 347, 350, 355, 359, 370, 374, 381, 386, 391, 401, 427, 429, 438, 452, 456, 461, 467, 468, 474, 492, 502, 502, 509, 514, 533, 551, 553, 624, 664, 670, 699], "ζ = 1/2": [86, 86, 98, 98, 118, 118, 134, 134, 150, 150, 151, 151, 175, 175, 222, 222, 234, 234, 245, 245, 257, 257, 284, 284, 302, 302, 316, 316, 327, 327, 351, 351, 373, 373, 376, 376, 384, 384, 411, 411, 434, 434, 441, 441, 467, 467, 470, 470, 495, 495, 511, 511, 540, 540, 541, 541, 649, 649, 684, 684]}, "(0, ζ, 0)": {"ζ = 0": [0, 0, 0, 96, 121, 127, 140, 140, 146, 151, 158, 169, 170, 188, 199, 210, 217, 223, 235, 248, 249, 270, 292, 294, 307, 308, 314, 319, 325, 335, 344, 344, 353, 366, 380, 381, 387, 388, 432, 437, 441, 443, 449, 458, 459, 468, 469, 473, 491, 500, 502, 506, 508, 541, 544, 562, 612, 650, 664, 667], "ζ = 1/4*": [43, 48, 67, 101, 101, 127, 129, 141, 141, 152, 157, 163, 180, 186, 197, 212, 216, 232, 240, 244, 257, 263, 286, 292, 294, 313, 313, 317, 327, 339, 342, 344, 356, 369, 380, 384, 386, 393, 418, 429, 438, 442, 448, 451, 469, 471, 473, 486, 488, 501, 505, 508, 509, 539, 541, 548, 622, 647, 665, 667], "ζ = 1/2": [82, 82, 89, 89, 97, 97, 137, 137, 150, 150, 159, 159, 175, 175, 203, 203, 230, 230, 246, 246, 270, 270, 271, 271, 302, 302, 316, 316, 332, 332, 342, 342, 373, 373, 375, 375, 398, 398, 410, 410, 443, 443, 447, 447, 470, 470, 481, 481, 501, 501, 510, 510, 523, 523, 537, 537, 637, 637, 667, 667]}, "(0, 0, ζ)": {"ζ = 0": [0, 0, 0, 96, 115, 121, 127, 140, 143, 146, 151, 158, 170, 197, 210, 217, 223, 229, 235, 248, 249, 270, 285, 292, 304, 307, 314, 325, 326, 335, 344, 350, 352, 353, 380, 381, 384, 387, 430, 432, 437, 443, 449, 459, 467, 468, 473, 474, 491, 500, 501, 506, 508, 523, 541, 562, 612, 664, 667, 696], "ζ = 1/4*": [58, 60, 96, 105, 112, 123, 126, 129, 134, 138, 140, 155, 179, 198, 202, 211, 214, 223, 231, 245, 265, 269, 292, 294, 298, 302, 307, 317, 339, 346, 352, 354, 358, 368, 369, 376, 378, 388, 412, 420, 430, 438, 439, 455, 458, 464, 466, 483, 485, 487, 496, 497, 534, 539, 547, 575, 629, 664, 665, 690], "ζ = 1/2": [77, 77, 102, 102, 114, 114, 115, 115, 146, 146, 161, 161, 187, 187, 207, 207, 220, 220, 236, 236, 263, 263, 291, 291, 298, 298, 313, 313, 340, 340, 347, 347, 368, 368, 374, 374, 384, 384, 414, 414, 426, 426, 440, 440, 451, 451, 473, 473, 487, 487, 492, 492, 546, 546, 570, 570, 654, 654, 674, 674]}}, "density_of_states": {"bin_width_cm-1": 40, "percent_of_modes": [0, 2, 7, 9, 6, 7, 7, 8, 7, 9, 9, 8, 7, 5, 1, 0, 6, 0]}, "mean_frequency_cm-1": 340, "mean_frequency_by_element_cm-1": {"Y": 176, "Sc": 303, "O": 406}, "debye_temperature_of_the_mean_frequency_K": 651, "widest_gap_cm-1": 28, "branch_groups": [{"branches": 56, "range_cm-1": [0, 584], "kinetic_energy_percent": {"O": 58, "Y": 21, "Sc": 21}}, {"branches": 4, "range_cm-1": [612, 705], "kinetic_energy_percent": {"O": 90}}], "zero_point_energy_meV_per_atom": 63.1, "vibrational_free_energy_meV_per_atom": {"50 K": 63, "100 K": 62, "200 K": 53, "298 K": 37, "600 K": -48, "1000 K": -218}, "vibrational_entropy_J_per_K_mol_atoms": {"50 K": 1.0, "100 K": 4.2, "200 K": 12.1, "298 K": 19.1, "600 K": 34.4, "1000 K": 46.6}, "isochoric_heat_capacity_J_per_K_mol_atoms": {"50 K": 2.4, "100 K": 7.4, "200 K": 15.6, "298 K": 19.6, "600 K": 23.4, "1000 K": 24.4}, "isochoric_specific_heat_at_298_K_J_per_g_K": 0.539, "mean_on_site_force_constant_N_per_m": {"Y": 217, "Sc": 279, "O": 176}, "rms_displacement_along_one_axis_at_298_K_Å": {"Y": 0.073, "Sc": 0.063, "O": 0.082}, "rms_displacement_along_one_axis_at_0_K_Å": {"Y": 0.037, "Sc": 0.039, "O": 0.057}, "rms_displacement_by_axis_at_298_K_Å": {"Y": {"a": 0.063, "b": 0.082, "c": 0.071}, "Sc": {"a": 0.061, "b": 0.063, "c": 0.063}, "O": {"a": 0.077, "b": 0.09, "c": 0.079}}}, "ground_state": {"method": "r²SCAN", "program": "dft", "energy_above_hull_meV_per_atom": 15, "magnetic_order": "none"}, "notes_on_the_results": {"notes": ["The zone's boundary is listed only where a wave doubles the cell. The softest mode there has 61% of its kinetic energy on Y and 29% on O, and moves the atoms mostly along b. O moves furthest."]}, "run_times": {"this_property": ["r²SCAN single point, 51 runs: from 16 s (20 atoms, 64 k-points) to 3.3 min (40 atoms, 32 k-points) on 4 vCPUs, summing to 46 min.", "r²SCAN single point, 29 runs: from 7 s (20 atoms, 64 k-points) to 44 s (40 atoms, 32 k-points) on 16 vCPUs, summing to 7.6 min.", "r²SCAN single point (40 atoms, 32 k-points): 3 s on one H100 GPU.", "r²SCAN DFPT permittivity and Born charges with their ground state (20 atoms, 36 k-points, further k-points of its own for the field's response): 10 s on 16 vCPUs (AMD EPYC).", "phonopy, phonon spectrum and thermal properties from given force constants (20 atoms): 4 s on 4 vCPUs (AMD EPYC).", "phonopy, phonon density of states from given force constants (20 atoms): 3 s on 4 vCPUs (AMD EPYC).", "phonopy, phonon dispersion from given force constants (20 atoms): 2 s on 4 vCPUs (AMD EPYC).", "Together these used 5.1 vCPU-hours and 3 s of an H100."]}}